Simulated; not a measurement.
{"formula": "Er4YAl15", "space_group": "R-3m", "property": "phonon spectrum", "method": {"name": "harmonic phonons by finite displacements in r²SCAN", "program": "Our DFT code for the forces and phonopy 4.13 for the interpolation, with our own scripts for the force constants and sums", "known_error": "In our tests on crystals that r²SCAN makes metals without moments, the entropy at 298 K was typically 2% from the measured one and at worst 13% too low (13 crystals), the highest optical frequency at Γ, without any longitudinal shift, typically 4% and at worst 14% (14), and the zone's boundary wasn't tested."}, "notes": ["The force constants are from frozen waves at 4 distinct wavevectors, on a superlattice that is at least 12 Å across.", "The electrons are smeared by 0.15 eV, which weakens any anomaly that comes from the Fermi surface.", "The sums over the modes are given whether or not the crystal survives to each temperature, and leave out anharmonicity, thermal expansion and the electrons' part.", "The sums also lack the part of the 4f electrons that are held in the core.", "The k-points can move a metal's low modes far: in our tests a denser mesh raised one by half in one metal, and made a large imaginary one real in another.", "An instability that the Fermi surface causes between the calculated wavevectors could be missed, as could a weak one to a uniform strain.", "The Debye temperature is that of a Debye spectrum with the same mean frequency, and can lie far from the usual one, which rests on the sound waves.", "The dispersion's lines are in the reciprocal axes of the conventional cell, and run from Γ up to the wave that doubles the primitive cell. A point with * is interpolated, which is least sure for the lowest branches, and can make a real mode imaginary.", "Wavevectors q are in the reciprocal axes of the conventional cell.", "Our tests of these vibrations against measurement had no crystal with a partly filled 4f shell in the core.", "The remaining notes are on the crystal's structure and ground state.", "Er is calculated as trivalent, with its 4f electrons held in the core, so their moment and levels are left out. Its PAW file is pslibrary's, regenerated with an added f projector that was set by agreement with VASP."], "values": {"has_imaginary_modes": false, "highest_frequency_cm-1": 316, "optical_frequencies_at_gamma_cm-1": [88, 88, 96, 96, 107, 107, 111, 115, 126, 126, 126, 138, 140, 140, 157, 157, 172, 172, 172, 188, 199, 211, 211, 222, 222, 231, 231, 236, 239, 239, 241, 241, 251, 251, 259, 261, 261, 263, 263, 263, 274, 274, 274, 281, 281, 281, 281, 288, 297, 303, 303, 304, 304, 307, 307, 311, 311], "frequencies_at_zone_boundary_cm-1": {"q = (0, 0, 3/2)": [52, 52, 53, 53, 75, 78, 106, 106, 107, 109, 109, 123, 123, 124, 137, 143, 143, 158, 158, 170, 170, 172, 186, 207, 212, 212, 221, 221, 232, 232, 238, 239, 239, 239, 246, 248, 253, 255, 259, 262, 262, 263, 263, 274, 274, 279, 280, 280, 282, 282, 285, 301, 303, 303, 305, 305, 305, 306, 310, 310], "q = (0, 1/2, 1)": [84, 88, 96, 102, 104, 105, 106, 109, 122, 124, 126, 130, 135, 138, 153, 155, 160, 162, 168, 170, 180, 184, 187, 192, 206, 207, 217, 221, 222, 229, 233, 234, 236, 239, 249, 250, 250, 258, 259, 259, 262, 266, 270, 270, 271, 275, 280, 283, 285, 285, 286, 292, 292, 295, 302, 303, 305, 307, 315, 316], "q = (1/2, 0, 1/2)": [91, 92, 93, 99, 104, 107, 107, 112, 114, 122, 127, 131, 134, 138, 153, 154, 159, 165, 170, 171, 178, 185, 190, 192, 206, 208, 217, 222, 222, 228, 231, 238, 239, 240, 247, 250, 254, 255, 255, 259, 262, 266, 267, 270, 272, 274, 279, 282, 284, 288, 288, 290, 292, 294, 302, 303, 305, 308, 315, 315]}, "dispersion_cm-1": {"(ζ, 0, 0)": {"ζ = 0": [0, 0, 0, 88, 88, 96, 96, 107, 107, 111, 115, 126, 126, 126, 138, 140, 140, 157, 157, 172, 172, 172, 188, 199, 211, 211, 222, 222, 231, 231, 236, 239, 239, 241, 241, 251, 251, 259, 261, 261, 263, 263, 263, 274, 274, 274, 281, 281, 281, 281, 288, 297, 303, 303, 304, 304, 307, 307, 311, 311], "ζ = 3/4*": [64, 65, 79, 80, 95, 106, 106, 110, 111, 114, 119, 122, 130, 133, 141, 146, 151, 160, 166, 171, 172, 178, 183, 202, 209, 214, 218, 219, 229, 232, 234, 237, 237, 243, 246, 250, 253, 254, 259, 261, 263, 264, 267, 272, 274, 278, 279, 280, 284, 284, 286, 292, 298, 299, 304, 304, 305, 310, 310, 312], "ζ = 3/2": [84, 88, 96, 102, 104, 105, 106, 109, 122, 124, 126, 130, 135, 138, 153, 155, 160, 162, 168, 170, 180, 184, 187, 192, 206, 207, 217, 221, 222, 229, 233, 234, 236, 239, 249, 250, 250, 258, 259, 259, 262, 266, 270, 270, 271, 275, 280, 283, 285, 285, 286, 292, 292, 295, 302, 303, 305, 307, 315, 316]}, "(ζ, ζ, 0)": {"ζ = 0": [0, 0, 0, 88, 88, 96, 96, 107, 107, 111, 115, 126, 126, 126, 138, 140, 140, 157, 157, 172, 172, 172, 188, 199, 211, 211, 222, 222, 231, 231, 236, 239, 239, 241, 241, 251, 251, 259, 261, 261, 263, 263, 263, 274, 274, 274, 281, 281, 281, 281, 288, 297, 303, 303, 304, 304, 307, 307, 311, 311], "ζ = 1/3*": [80, 97, 105, 107, 109, 114, 115, 116, 118, 120, 121, 125, 127, 151, 157, 158, 161, 162, 167, 170, 170, 187, 189, 189, 208, 212, 214, 222, 223, 231, 235, 235, 239, 241, 250, 250, 253, 255, 257, 257, 264, 264, 267, 270, 272, 279, 279, 280, 283, 285, 287, 290, 291, 292, 301, 302, 306, 306, 316, 316], "ζ = 1/2": [84, 88, 96, 102, 104, 105, 106, 109, 122, 124, 126, 130, 135, 138, 153, 155, 160, 162, 168, 170, 180, 184, 187, 192, 206, 207, 217, 221, 222, 229, 233, 234, 236, 239, 249, 250, 250, 258, 259, 259, 262, 266, 270, 270, 271, 275, 280, 283, 285, 285, 286, 292, 292, 295, 302, 303, 305, 307, 315, 316]}, "(0, 0, ζ)": {"ζ = 0": [0, 0, 0, 88, 88, 96, 96, 107, 107, 111, 115, 126, 126, 126, 138, 140, 140, 157, 157, 172, 172, 172, 188, 199, 211, 211, 222, 222, 231, 231, 236, 239, 239, 241, 241, 251, 251, 259, 261, 261, 263, 263, 263, 274, 274, 274, 281, 281, 281, 281, 288, 297, 303, 303, 304, 304, 307, 307, 311, 311], "ζ = 3/4*": [27, 27, 40, 74, 74, 103, 103, 104, 108, 108, 110, 124, 125, 125, 138, 141, 141, 157, 157, 171, 171, 172, 187, 203, 212, 212, 221, 221, 232, 232, 237, 239, 239, 239, 244, 250, 252, 259, 259, 262, 262, 262, 262, 275, 275, 276, 280, 280, 283, 283, 287, 299, 303, 303, 304, 304, 306, 307, 311, 311], "ζ = 3/2": [52, 52, 53, 53, 75, 78, 106, 106, 107, 109, 109, 123, 123, 124, 137, 143, 143, 158, 158, 170, 170, 172, 186, 207, 212, 212, 221, 221, 232, 232, 238, 239, 239, 239, 246, 248, 253, 255, 259, 262, 262, 263, 263, 274, 274, 279, 280, 280, 282, 282, 285, 301, 303, 303, 305, 305, 305, 306, 310, 310]}}, "density_of_states": {"bin_width_cm-1": 20, "percent_of_modes": [0, 0, 1, 2, 4, 10, 6, 5, 8, 4, 6, 10, 10, 13, 12, 10]}, "mean_frequency_cm-1": 212, "mean_frequency_by_element_cm-1": {"Er": 125, "Y": 168, "Al": 239}, "debye_temperature_of_the_mean_frequency_K": 407, "widest_gap_cm-1": 0, "zero_point_energy_meV_per_atom": 39.5, "vibrational_free_energy_meV_per_atom": {"50 K": 39, "100 K": 37, "200 K": 23, "298 K": 0, "600 K": -114, "1000 K": -325}, "vibrational_entropy_J_per_K_mol_atoms": {"50 K": 1.6, "100 K": 7.1, "200 K": 18.7, "298 K": 27.4, "600 K": 43.9, "1000 K": 56.5}, "isochoric_heat_capacity_J_per_K_mol_atoms": {"50 K": 4.1, "100 K": 12.5, "200 K": 20.3, "298 K": 22.7, "600 K": 24.4, "1000 K": 24.7}, "isochoric_specific_heat_at_298_K_J_per_g_K": 0.39, "mean_on_site_force_constant_N_per_m": {"Er": 180, "Y": 169, "Al": 96}, "rms_displacement_along_one_axis_at_298_K_Å": {"Er": 0.064, "Y": 0.069, "Al": 0.084}, "rms_displacement_along_one_axis_at_0_K_Å": {"Er": 0.03, "Y": 0.036, "Al": 0.054}, "rms_displacement_by_axis_at_298_K_Å": {"Er": {"c": 0.063, "perpendicular to c": 0.064}, "Y": {"c": 0.082, "perpendicular to c": 0.062}, "Al": {"c": 0.082, "perpendicular to c": 0.086}}}, "structure": {"cell": {"a": 6.048, "c": 35.625}, "sites": [["Er", "6c", 0, 0, 0.1311], ["Er", "6c", 0, 0, 0.4001], ["Y", "3a", 0, 0, 0], ["Al", "9e", 0.5, 0, 0], ["Al", "18h", 0.1492, 0.8508, 0.7332], ["Al", "18h", 0.1639, 0.8361, 0.1998]], "relaxed_in": "r²SCAN", "starting_structure": "a calculated one from the Materials Project"}, "ground_state": {"method": "r²SCAN", "program": "our DFT code", "energy_above_hull_meV_per_atom": 3, "magnetic_order_without_4f_moments": "none"}, "notes_on_the_results": {"notes": ["The zone's boundary is listed only where a wave doubles the cell. The softest mode there has 69% of its kinetic energy on Er and 31% on Al, and moves the atoms mostly perpendicular to c.", "The spectrum has no gap wider than 6 cm⁻¹."]}, "run_times": {"this_property": ["Our DFT code, r²SCAN single point, 64 runs: from 24 s (20 atoms, 256 k-points) to 5.9 min (40 atoms, 128 k-points) on 16 vCPUs, summing to 1.8 h.", "phonopy, phonon spectrum and thermal properties from given force constants (20 atoms): 1 s on 4 vCPUs (AMD EPYC).", "phonopy, phonon density of states from given force constants (20 atoms): 1 s on 4 vCPUs (AMD EPYC).", "phonopy, phonon dispersion from given force constants (20 atoms): 1 s on 4 vCPUs (AMD EPYC).", "Together these used 29 vCPU-hours."]}}